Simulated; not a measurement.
{"formula": "Ba2CrWO6", "space_group": "I4/mmm", "property": "relaxed structure and formation energy", "method": {"name": "r²SCAN+U (U = 1 eV on Cr and 3 eV on W)", "program": "dft", "known_error": "On oxides and halides with a U in our tests, it missed measured formation enthalpies by 0.03 eV per atom and volumes by 1% on average. Its competing phases and elements may have used any of our builds. Put on one zero, their energies agreed within 0.13 meV per atom in nine of ten, but about one magnetic run in fifty ended in another state."}, "notes": ["A learned potential took the relaxation's first steps, and DFT finished it. No distortion of lower symmetry was looked for, except any that an order of spins or orbitals brings, so the crystal may be unstable against one.", "The values with spin–orbit coupling rest on a further run, with no atom moved and the spins started along c. All the others leave it out.", "The hull is built from a list of measured and predicted phases of these elements, in the same method. Most of those were relaxed by a learned potential and then loosely by DFT, which in a few left the potential's cell as it was.", "The energies of the metals with a U, and of O₂, F₂ and Cl₂, each have a shift that is fitted to measured formation enthalpies.", "A label such as O1 counts that element's sites, in the structure's order.", "The formation energy is relative to bcc Ba, Cr's fitted energy, W's fitted energy and O₂'s fitted energy.", "Our list of phases has no other structure of this formula, so none was compared.", "Its gap is called direct or indirect in the zone of the magnetic cell, which is twice as large as the crystal's primitive cell and folds its bands.", "The formation energy isn't corrected for spin–orbit coupling.", "In our tests on oxides, the gap in r²SCAN with a U missed measured ones by 0.5 eV on average, and was about as often too wide as too narrow.", "r²SCAN+U can choose the wrong magnetic order, or give one to a crystal that really has none."], "caution": "Some of these results are doubtful; see the notes after them.", "values": {"formation_energy_eV_per_atom": -2.733, "energy_above_hull_meV_per_atom": 55, "band_gap_eV": 0.76, "gap_is_direct": false, "least_direct_gap_eV": 1.18, "density_g_per_cm3": 7.29, "volume_Å3_per_atom": 13.81, "magnetic_order": "antiferromagnetic", "kind_of_order_is_decided_in_this_method": true, "net_moment_μB_per_formula_unit": 0.0, "band_gap_with_spin_orbit_eV": 0.74, "dimensions_of_bonding": 3, "is_polar": false, "nearest_neighbours_Å": {"W–O": 1.92, "Cr–O": 2.04, "Ba–O": 2.82}, "neighbours": {"Ba": "12 O (4 at 2.82 and 8 at 2.96 Å) [BaO₁₂ cuboctahedron]", "Cr": "6 O (4 at 2.04 and 2 at 2.46 Å) [CrO₆ octahedron, uneven bonds]", "W": "6 O (2 at 1.92 and 4 at 1.93 Å) [WO₆ octahedron]", "O1": "1 W at 1.92 Å, 1 Cr at 2.46 Å (W–O–Cr 180°) and 4 Ba at 2.82 Å", "O2": "1 W at 1.93 Å, 1 Cr at 2.04 Å (W–O–Cr 180°) and 4 Ba at 2.96 Å"}, "shortest_distances_of_other_pairs_Å": {"Ba–Cr": 3.56, "Ba–W": 3.56, "Ba–Ba": 3.97, "Cr–W": 3.97}, "lowest_mixture_of_other_formulas": [{"formula": "Ba3Cr2WO9", "space_group": "P6_3/mmc", "share_of_atoms": 0.75, "formation_energy_eV_per_atom": -2.822, "structure_is_from": "the Materials Project"}, {"formula": "Ba3W2O9", "space_group": "R-3c", "share_of_atoms": 0.233, "formation_energy_eV_per_atom": -2.877, "structure_is_from": "the Materials Project"}, {"formula": "W", "share_of_atoms": 0.017}], "energy_above_that_mixture_meV_per_atom": 55}, "structure": {"cell": {"a": 5.611, "c": 8.773}, "sites": [["Ba", "4d", 0, 0.5, 0.25], ["Cr", "2a", 0, 0, 0], ["W", "2b", 0, 0, 0.5], ["O", "4e", 0, 0, 0.2809], ["O", "8h", 0.2566, 0.2566, 0]], "relaxed_in": "r²SCAN+U (U = 1 eV on Cr and 3 eV on W)", "before_relaxation": {"source": "a calculated one from the Alexandria database", "space_group": "I4/mmm", "cell": {"a": 5.73, "c": 8.821}, "sites": [["Ba", "4d", 0, 0.5, 0.25], ["Cr", "2a", 0, 0, 0], ["W", "2b", 0, 0, 0.5], ["O", "4e", 0, 0, 0.2783], ["O", "8h", 0.2577, 0.2577, 0]]}}, "notes_on_the_results": {"notes": ["Through its 12 O, Ba shares faces with 6 Ba, 4 Cr and 4 W, and corners with 12 Ba. Through its 6 O, Cr shares faces with 8 Ba, and corners with 6 W. Through its 6 O, W shares faces with 8 Ba, and corners with 6 Cr.", "The lowest calculated mixture of competing phases rests on the fitted energy of W, with which that metal's compounds are usually off by 0.1 eV for each of its atoms, and seldom by over 0.3. Alloys and other metal-rich compounds of W are left out in r²SCAN+U, and one of them might lower the mixture.", "Occupations of the d shells' natural orbitals, out of 1 for each spin, with U = 1 eV on Cr and 3 eV on W: Cr, majority 0.97 × 2, 0.96, 0.95, 0.24 and minority 0.17, 0.09, 0.08, 0.05 × 2; W, majority 0.40, 0.38 × 2, 0.36, 0.34 and minority 0.39, 0.38, 0.37, 0.36, 0.34.", "The electrons with a U may settle in several states, and this is the lowest that a search found in this cell."]}, "run_times": {"relaxation_and_ground_state": ["The learned potential PET-OMat, first guess at the structure, which DFT may not use (10 atoms): 16 s on 4 vCPUs (AMD EPYC).", "r²SCAN+U single point, 12 runs (spin-polarised): from 10 s (10 atoms, 75 k-points) to 37 s (20 atoms, 64 k-points, light settings) on 4 vCPUs (AMD EPYC), summing to 3.9 min.", "r²SCAN+U single point, 2 runs (20 atoms, spin-polarised): 19 s (64 k-points, light settings) and 21 s (216 k-points) on 16 vCPUs (AMD EPYC).", "r²SCAN+U search for the lowest filling of the orbitals, 2 runs (spin-polarised, light settings): 10 s (20 atoms, 8 k-points) and 22 s (10 atoms, 16 k-points) on 4 vCPUs (AMD EPYC).", "r²SCAN+U relaxation (10 atoms, 5×5×5 k-mesh, spin-polarised, 6 steps): 26 s on 4 vCPUs (AMD EPYC).", "r²SCAN+U single point with band energies, 4 runs (20 atoms, spin-polarised): from 16 s (60 k-points, bands at 9 k-points) to 29 s (216 k-points, bands at 101 k-points) on 16 vCPUs (AMD EPYC), summing to 86 s.", "r²SCAN+U+SOC single point with band energies (20 atoms, 60 k-points, bands at 9 k-points): 2.0 min on 16 vCPUs (AMD EPYC).", "Together these used 86 vCPU-minutes."]}}